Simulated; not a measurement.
{"formula": "In3Ga9Sn2", "space_group": "Immm", "property": "optical response and colour of a metal", "method": {"name": "r²SCAN", "program": "dft", "known_error": "In our tests on 21 metals, its reflectance near 633 nm missed the measured one by 4 percentage points in the median, but by 19 to 28 in copper, TiN and AuAl₂, and in an earlier test by 38 in VN."}, "notes": ["The spectrum is that of independent particles, without local fields or spin–orbit coupling. The free electrons' damping isn't calculated, but taken as 0.1 eV. The transitions between bands are smeared by 0.1 eV, and their lifetimes, which would smooth peaks and dips, are left out.", "A reflectance is a flat surface's at normal incidence, and the colour is that of its mirror reflection in daylight. They and ε are means over polarisations. The film is free-standing and has that mean ε, and the sunlight is AM1.5G. The sphere is far smaller than the wavelength, and a value for a range is a mean over photon energy.", "The lowest plasmon is taken as the first energy at which ε₁ rises through zero with an ε₂ under 2, or under 5 if that zero is sharp. The strongest peak of energy loss can lie far higher. Over 8 eV ε₁ often grazes zero, so the plasmon can be many eV wide, and another zero could have counted. Its energy hasn't been tested against measurement.", "The remaining notes are on the crystal's structure and ground state.", "r²SCAN puts grey tin, the reference for Sn, about 0.1 eV per atom too far below white tin, the metal (against the real difference in Mehl et al., arXiv:2010.07168). So a metal's formation energy can be about 0.1 eV too high for each Sn atom, as our fit to measured intermetallics also finds, with a wide scatter. That changes its energy above the hull only where elemental Sn is a competing phase."], "structure": {"cell": {"a": 4.171, "b": 10.519, "c": 13.88}, "sites": [["In", "2a", 0, 0, 0], ["In", "4i", 0, 0, 0.3064], ["Ga", "2d", 0.5, 0, 0.5], ["Ga", "8l", 0, 0.2809, 0.1623], ["Ga", "8l", 0, 0.3798, 0.3406], ["Sn", "4h", 0, 0.2015, 0.5]], "relaxed_in": "r²SCAN", "starting_structure": "a calculated one from the Alexandria database"}, "values": {"unscreened_plasma_energy_of_free_electrons_eV": 6.14, "least_unscreened_plasma_energy_over_polarisations_eV": 5.0, "polarisation_of_plasmon_and_onset": "along a", "lowest_plasmon_eV": 12.88, "interband_onset_eV": null, "reflectance_percent": {"450 nm": 85, "550 nm": 85, "633 nm": 85, "650 nm": 85}, "permittivity_at_633_nm": {"ε1": -43, "ε2": 30}, "interband_ε2": {"0.5 eV": 216, "0.75 eV": 154, "1 eV": 114, "1.25 eV": 80, "1.5 eV": 56, "2 eV": 28, "3 eV": 9.5, "5 eV": 1.7}, "plasmonic_quality_−ε1/ε2_at_633_nm": 1.4, "colour_CIELAB": {"L*": 94, "a*": 0, "b*": 0, "C*": 0}, "sunlight_absorbed_by_an_opaque_piece_percent": 15, "daylight_through_a_10_nm_film_percent": 9, "width_of_hyperbolic_range_eV": 0.0, "absorption_of_a_small_sphere_in_water_um2_per_um3": {"400 to 700 nm": 4.4, "700 to 1350 nm": 1.2}, "mean_interband_ε2_from_800_to_2500_nm": 118}, "ground_state": {"method": "r²SCAN", "program": "dft", "energy_above_hull_meV_per_atom": 114, "magnetic_order": "none"}, "notes_on_the_results": {"notes": ["The free electrons' plasma energy is 6.14 eV (6.7 along a, 5.0 along b and 6.5 along c). The plasmon is given for light polarised along a, where the crystal conducts best. With the transitions between bands, the lowest plasmon lies at 12.88 eV, where that polarisation's ε₁ rises through zero and ε₂, with the free electrons' part, is 0.11.", "For light polarised along a, the ε₂ of the transitions between bands is already over 1 at 0.3 eV, the lowest energy that is looked at, so no onset is given. A clear window, in which it stays under 1 just above the plasmon, is looked for only where the plasmon lies under 5 eV.", "At 633 nm, depending on the polarisation, it reflects 83% along a, 84% along b and 88% along c, a contrast of 5 points.", "The absorption of a small sphere of it in water has no strong, clear peak between 0.5 and 5 eV, but rises to 44 μm² per μm³ by 5 eV. The sphere's plasmon needs ε₁ near −3.5 and a small ε₂."]}, "run_times": {"this_property": ["r²SCAN single point with independent-particle optics (14 atoms, 192 k-points, 183 bands, k·p interpolation between the k-points): 5.2 min on 4 vCPUs (Intel Xeon)."]}}